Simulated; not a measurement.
{"formula": "AcMo3(BO3)4", "space_group": "R32", "property": "magnetic ground state among collinear orders", "method": {"name": "r²SCAN+U (U = 2.7 eV on Mo)", "program": "dft", "known_error": "On oxides and halides with a U in our tests, it told rightly whether a magnet has a net moment or is an antiferromagnet in 158 of 184, missed measured ordered moments by 0.3 μB on average, and gave an order to 10 of 11 that really have none."}, "notes": ["The moments are spins alone, and a site's is that within a sphere whose radius is about 0.4 of its atom's shortest bond. That holds only a third to three quarters of a 4d or 5d ion's spin.", "The values with spin–orbit coupling rest on a further run, with no atom moved and the spins started along c. All the others leave it out.", "The gap in r²SCAN+U may be too narrow, but a U on Mo or W can also open a gap in a crystal that is really a metal."], "caution": "Some of these results are doubtful; see the notes after them.", "values": {"magnetic_order": "antiferromagnetic", "kind_of_order_is_decided_in_this_method": true, "net_moment_μB_per_formula_unit": 0.0, "site_moments_μB": {"Mo": [1.75, -1.75]}, "with_spin_orbit": {"sizes_of_spin_moments_μB": {"Mo": 1.74}}, "without_it_on_the_same_k_points": {"sizes_of_spin_moments_μB": {"Mo": 1.75}}, "list_of_orders": [{"order": "the ground state's order (spins opposed in all of the Mo–Mo pairs at 3.30 Å, all at 3.35 Å, 1/3 at 4.66 Å, all at 5.04 Å and half at 5.06 Å)", "energy_meV_per_magnetic_atom": -3.1}, {"order": "spins opposed in all of the Mo–Mo pairs at 3.30 Å, all at 3.35 Å, all at 4.66 Å, none at 5.04 Å and none at 5.06 Å", "energy_meV_per_magnetic_atom": -2.4}, {"order": "spins opposed in all of the Mo–Mo pairs at 3.30 Å, none at 3.35 Å, 2/3 at 4.66 Å, none at 5.04 Å and all at 5.06 Å", "energy_meV_per_magnetic_atom": 0}, {"order": "spins opposed in all of the Mo–Mo pairs at 3.30 Å, none at 3.35 Å, 2/3 at 4.66 Å, half at 5.04 Å and 1/4 at 5.06 Å", "energy_meV_per_magnetic_atom": 1.5}]}, "structure": {"cell": {"a": 9.932, "c": 8.074}, "sites": [["Ac", "3a", 0, 0, 0], ["Mo", "9d", 0.5548, 0, 0], ["B", "3b", 0, 0, 0.5], ["B", "9e", 0.4415, 0, 0.5], ["O", "9e", 0.5818, 0, 0.5], ["O", "9e", 0.8611, 0, 0.5], ["O", "18f", 0.0249, 0.2185, 0.1824]], "relaxed_in": "r²SCAN+U (U = 2.7 eV on Mo)", "starting_structure": "a calculated one from the Alexandria database"}, "ground_state": {"method": "r²SCAN+U", "program": "dft", "energy_above_hull_meV_per_atom": 29}, "notes_on_the_results": {"notes": ["By their coarse meshes of k-points, the list's energies can be several meV off.", "Spins are opposed in all of the Mo–Mo pairs at 3.31 Å and in 1/3 at 4.66 Å.", "This is the lowest state found from 11 collinear starts. The list's distances and energies, per Mo, are from rougher runs with fewer k-points, on the structure relaxed from parallel spins. With the two compared states relaxed and with the full k-points, this state lies 4.6 meV per Mo below the state that parallel spins led to. Some spins of a parallel start turned over by themselves, so there is no relaxed parallel state to compare with. The list leaves out further states, from +2.5 up.", "In its magnetic order, a distortion shifts atoms by up to 0.01 Å, which is averaged out in the structure that is given.", "A run that starts from free atoms' orbitals, with high parallel spins, ends instead in another insulating state with moments of 0.6 μB. That lies 19 meV per atom above the lowest state that a search of the orbitals finds, with both on a starting guess that a learned potential had relaxed and DFT hadn't.", "A U works against bonds between atoms of Mo or W, and favours moments in their place. In our tests the U stretched the Mo–Mo pairs of four halides 0.6 to 0.7 Å beyond their measured lengths, which r²SCAN alone missed by 0.2 to 0.3. It stretched two other crystals' by 0.2, and left several as they were. In this crystal, atoms of Mo or W have moments, and their polyhedra share edges or faces. Not all such neighbours really bond. But if these do, their moments, their couplings and the gap may be false, and a form with shorter bonds may be more stable. An oxide may also seem much more stable than it is: of 36 with such moments, the U lowered the energy above the hull in 28, and by over 100 meV per atom in 11."]}}